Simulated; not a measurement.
{"formula": "Hf7SiO16", "space_group": "P1", "property": "refractive index and optical absorption", "method": {"name": "r²SCAN by independent particles, moved to HSE06's gap, without excitons, local fields, phonons or spin–orbit coupling", "program": "dft", "known_error": "In our tests on 54 crystals with direct gaps over 1.2 eV, it missed the refractive index measured below the gap by 3% on average, while Abbe numbers were about a quarter too high, and absorption near the edge was often only half the measured."}, "notes": ["The onsets share the error of HSE06's gap. In our tests on 19 crystals other than halides to which it gave over 6 eV, HSE06 missed the measured gap, mostly an edge of absorption, by 0.65 eV on average, and was usually too narrow.", "The remaining notes are on the crystal's structure and ground state.", "The gap in r²SCAN is typically 20 to 30% too narrow, by our tests."], "structure": {"cell": {"a": 7.308, "b": 7.363, "c": 10.115, "alpha": 84.46, "beta": 84.44, "gamma": 86.27}, "sites": [["Hf", "1a", 0, 0, 0], ["Hf", "1a", 0.001, 0.0224, 0.4892], ["Hf", "1a", 0.1693, 0.2613, 0.2176], ["Hf", "1a", 0.1904, 0.2367, 0.7384], ["Hf", "1a", 0.2032, 0.7298, 0.2293], ["Hf", "1a", 0.228, 0.7095, 0.7061], ["Hf", "1a", 0.4604, 0.0563, 0.499], ["Hf", "1a", 0.4912, 0.4981, 0.9871], ["Hf", "1a", 0.6586, 0.78, 0.2157], ["Hf", "1a", 0.6766, 0.7621, 0.7271], ["Hf", "1a", 0.7004, 0.2385, 0.2254], ["Hf", "1a", 0.7165, 0.2256, 0.7226], ["Hf", "1a", 0.9458, 0.5385, 0.4892], ["Hf", "1a", 0.9725, 0.5509, 0.9833], ["Si", "1a", 0.4914, 0.057, 0.9861], ["Si", "1a", 0.5122, 0.5315, 0.4725], ["O", "1a", 0.0369, 0.7957, 0.3961], ["O", "1a", 0.06, 0.7941, 0.8818], ["O", "1a", 0.1168, 0.48, 0.3279], ["O", "1a", 0.13, 0.9953, 0.1681], ["O", "1a", 0.1518, 0.4655, 0.8297], ["O", "1a", 0.1891, 0.9846, 0.6326], ["O", "1a", 0.2345, 0.5278, 0.0877], ["O", "1a", 0.2478, 0.1097, 0.388], ["O", "1a", 0.2744, 0.0879, 0.9194], ["O", "1a", 0.3, 0.5138, 0.5701], ["O", "1a", 0.4198, 0.6776, 0.3406], ["O", "1a", 0.4312, 0.6714, 0.8288], ["O", "1a", 0.4329, 0.2143, 0.121], ["O", "1a", 0.4512, 0.8421, 0.0863], ["O", "1a", 0.4522, 0.1922, 0.6634], ["O", "1a", 0.4861, 0.7906, 0.5844], ["O", "1a", 0.5375, 0.326, 0.4029], ["O", "1a", 0.5598, 0.2719, 0.898], ["O", "1a", 0.6256, 0.9634, 0.8525], ["O", "1a", 0.6275, 0.9909, 0.3338], ["O", "1a", 0.6497, 0.5068, 0.1398], ["O", "1a", 0.6636, 0.479, 0.6101], ["O", "1a", 0.7225, 0.034, 0.0823], ["O", "1a", 0.7237, 0.6118, 0.3886], ["O", "1a", 0.7485, 0.0155, 0.5985], ["O", "1a", 0.7515, 0.5719, 0.8809], ["O", "1a", 0.9094, 0.2049, 0.3439], ["O", "1a", 0.929, 0.736, 0.1285], ["O", "1a", 0.9363, 0.1663, 0.8379], ["O", "1a", 0.9498, 0.7017, 0.6426], ["O", "1a", 0.9559, 0.2952, 0.0901], ["O", "1a", 0.9846, 0.2883, 0.5984]], "relaxed_in": "r²SCAN", "starting_structure": "a calculated one from the Open Quantum Materials Database"}, "values": {"refractive_index_at_long_wavelengths": 2.04, "electronic_permittivity": 4.15, "refractive_index_at_589_nm": 2.07, "refractive_index_at_589_nm_by_polarisation": {"at 43° from a": 2.03, "at 47° from b": 2.08, "at 13° from c": 2.09}, "birefringence_at_long_wavelengths": 0.062, "birefringence_at_589_nm": 0.066, "abbe_number": 51, "onset_of_direct_absorption_at_1_per_μm_eV": 6.17, "onset_above_band_gap_eV": 0.07, "onset_of_direct_absorption_at_10_per_μm_eV": 6.7, "direct_absorption_at_589_nm_per_μm": 0, "efficiency_of_an_ideal_solar_cell_0.5_μm_thick_by_direct_absorption_percent": 0.0}, "ground_state": {"method": "r²SCAN", "program": "dft", "energy_above_hull_meV_per_atom": 96, "magnetic_order": "none"}, "notes_on_the_results": {"notes": ["Every transition is moved up by 1.12 eV, which makes the least direct gap 6.10 eV, as in HSE06. That is also its band gap.", "The transition across r²SCAN's least direct gap, at Γ, is weak: its Kane energy 2|p|²/m is 0.14 eV, as a mean over polarisations. The first transition at that point whose mean Kane energy is 1 eV or more lies 1.04 eV higher.", "Some polarisation reaches 1 per μm at 6.13 eV, and at 6.30 eV all of them do, a spread of 0.17 eV. The first polarisation lies at 40° from c and the last at 26° from a, 62° apart.", "Up to 13 eV, the mean ε₂, smoothed, has a peak of 6.1 at 11.3 eV."]}, "run_times": {"this_property": ["HSE06 single point with band energies (48 atoms, 12 k-points, bands at 6 k-points): 54 s on 32 vCPUs (AMD EPYC).", "r²SCAN single point with independent-particle optics, 2 runs (48 atoms, 36 k-points): 83 s (1 k-point for the optics, 152 empty bands) and 18 min (195 empty bands) on 16 vCPUs (AMD EPYC).", "Together these used 5.6 vCPU-hours."]}}